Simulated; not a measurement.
{"formula": "Cs2ZnHfS4", "space_group": "Fddd", "property": "effective masses", "method": {"name": "r²SCAN+rVV10 without spin–orbit coupling or phonons, as the bare bands' conductivity masses, averaged over each edge's carriers at 300 K", "program": "The DFT code and BoltzTraP2 26.3.1", "known_error": "In our tests against HSE06 with spin–orbit coupling, r²SCAN's mean masses were 8% off for the electrons of 12 semiconductors and 13% off for the holes of nine, which were mostly too light."}, "notes": ["A carrier's mass is the harmonic mean over directions.", "The distance to the next band is the least at one k-point, among the states within 0.1 eV of the edge.", "Coordinates of k are in the reciprocal axes of the conventional cell.", "The remaining notes are on the crystal's structure and ground state.", "The gap in r²SCAN+rVV10 is typically 20 to 30% too narrow, by our tests."], "caution": "Some of these results are doubtful; see the notes after them.", "values": {"electron_mass_mₑ": 1.2, "electron_masses_by_direction_mₑ": {"along a": 0.92, "along b": 1.0, "along c": 1.9}, "electron_density_of_states_mass_mₑ": 1.8, "effective_density_of_conduction_states_at_300_K_per_cm3": 6e+19, "conduction_bottom_at": "near k = (0.07, 1, 1)", "distance_to_the_next_conduction_band_eV": 0.0, "hole_mass_mₑ": 2.3, "hole_masses_by_direction_mₑ": {"along a": 1.2, "along b": 2.2, "along c": 40}, "hole_density_of_states_mass_mₑ": 3.7, "effective_density_of_valence_states_at_300_K_per_cm3": 1.8e+20, "valence_top_at": "Γ", "distance_to_the_next_valence_band_eV": 0.0}, "structure": {"origin_choice": 2, "cell": {"a": 5.866, "b": 13.95, "c": 24.883}, "sites": [["Cs", "16g", 0.125, 0.125, 0.4478], ["Zn", "8a", 0.125, 0.125, 0.125], ["Hf", "8b", 0.125, 0.125, 0.625], ["S", "32h", 0.123, 0.2798, 0.3227]], "relaxed_in": "r²SCAN+rVV10", "starting_structure": "a calculated one from the Alexandria database"}, "ground_state": {"method": "r²SCAN+rVV10", "program": "dft", "energy_above_hull_meV_per_atom": 60, "magnetic_order": "none"}, "notes_on_the_results": {"notes": ["HSE06 puts the conduction bottom at Γ, so the electrons' masses may differ from these."]}, "run_times": {"this_property": ["r²SCAN+rVV10 single point with band energies, 5 runs (16 atoms, 20 k-points): from 12 s (bands at 132 k-points) to 65 s (bands at 320 k-points) on 16 vCPUs, summing to 2.5 min.", "r²SCAN+rVV10 single point with band energies, 2 runs (16 atoms, 20 k-points): 11 s (bands at 1 k-point) and 15 s (bands at 9 k-points) on 4 vCPUs (Intel Xeon).", "BoltzTraP2, band interpolation and Boltzmann transport (16 atoms, 12 bands, 342 irreducible k-points): 24 s on 4 vCPUs (AMD EPYC).", "Together these used 43 vCPU-minutes."]}}